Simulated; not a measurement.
{"series": "Loss of X from Ta(OH)4X as a radical, in the gas", "what_changes": "the ligand X", "about": "These values are gathered from the members' own records, and the series may have further members that aren't given here. A pair of members is compared in the methods that have both. The methods disagree on it if two put it in opposite orders, each by more than any stated margin, and it's otherwise too close to tell if one is within that margin. Signs are counted likewise. A percentage is null where the mean size is within the margin. Agreement between methods doesn't show that they're right.", "quantities": [{"quantity": "the reaction's enthalpy at 298 K, in kJ/mol", "methods_and_checks": ["Single points, in Gaussian bases, on PBE0-D3(BJ) structures, with shared vibrational and spin–orbit terms. CCSD(T) is in a triple-zeta basis, with MP2's correction to quadruple zeta. A member may never have been made. The check that follows covers only the members that are marked as within it. On 30 measured transition metals' bond enthalpies (nearly all to F, Cl or methyl, and none of them to Zr or Hf), ωB97M-V is off by a mean of 18 kJ/mol (4.8%), and passes the marks that were set beforehand."], "members": [{"member": "TaF(OH)4 (X = F)", "note": "It's within the check.", "ωB97M-V": 596.4, "PBE0-D3(BJ)": 585.0, "r²SCAN-D4": 604.4, "ωB97M(2)": 599.8, "CCSD(T)": 606.5}, {"member": "TaCl(OH)4 (X = Cl)", "note": "It's within the check.", "ωB97M-V": 432.6, "PBE0-D3(BJ)": 433.0, "r²SCAN-D4": 444.0, "ωB97M(2)": 438.1, "CCSD(T)": 434.9}, {"member": "Ta(OH)5 (X = OH, hydroxo)", "ωB97M-V": 465.9, "PBE0-D3(BJ)": 456.5, "r²SCAN-D4": 466.2, "ωB97M(2)": 475.1, "CCSD(T)": 477.5}], "agreement": {"margin": 4.0, "all methods": {"on_each_member's_sign": {"agree": 3, "disagree": 0}, "on_each_pair's_order": {"agree": 3, "disagree": 0}}, "PBE0-D3(BJ) against ωB97M-V": {"on_each_member's_sign": {"agree": 3, "disagree": 0}, "on_each_pair's_order": {"agree": 3, "disagree": 0}, "mean_difference": -6.8, "mean_absolute_difference_as_percent_of_the_mean_size": 1.4, "mean_absolute_difference_in_changes_between_members_as_percent_of_their_mean_size": 7.2}, "r²SCAN-D4 against ωB97M-V": {"on_each_member's_sign": {"agree": 3, "disagree": 0}, "on_each_pair's_order": {"agree": 3, "disagree": 0}, "mean_difference": 6.57, "mean_absolute_difference_as_percent_of_the_mean_size": 1.3, "mean_absolute_difference_in_changes_between_members_as_percent_of_their_mean_size": 6.8}, "ωB97M(2) against ωB97M-V": {"on_each_member's_sign": {"agree": 3, "disagree": 0}, "on_each_pair's_order": {"agree": 3, "disagree": 0}, "mean_difference": 6.03, "mean_absolute_difference_as_percent_of_the_mean_size": 1.2, "mean_absolute_difference_in_changes_between_members_as_percent_of_their_mean_size": 3.5}, "CCSD(T) against ωB97M-V": {"on_each_member's_sign": {"agree": 3, "disagree": 0}, "on_each_pair's_order": {"agree": 3, "disagree": 0}, "mean_difference": 8.0, "mean_absolute_difference_as_percent_of_the_mean_size": 1.6, "mean_absolute_difference_in_changes_between_members_as_percent_of_their_mean_size": 5.7}}}, {"quantity": "the length of the bond that breaks, in Å", "methods_and_checks": ["Relaxed in PBE0-D3(BJ), in the DFT code. On 33 measured gas-phase bond lengths, PBE0-D3(BJ) is off by a mean of 0.009 Å (0.5%), and passes the marks that were set beforehand."], "members": [{"member": "TaF(OH)4 (X = F)", "PBE0-D3(BJ)": 1.933}, {"member": "TaCl(OH)4 (X = Cl)", "PBE0-D3(BJ)": 2.396}, {"member": "Ta(OH)5 (X = OH, hydroxo)", "PBE0-D3(BJ)": 1.938}]}]}